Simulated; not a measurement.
{"formula": "Ca2Pt7AlSi3", "space_group": "I-4m2", "property": "orbital make-up of the electronic states", "method": {"name": "r²SCAN, with Löwdin's projections of the states", "program": "our DFT code", "known_error": "In our tests on 61 crystals, our DFT code and VASP agreed within 0.05 eV on a centre and 1 point on a share nine times in ten, but another choice of orbitals often changes a share by 10 to 60% of itself, and typically moves a centre by 0.1 eV, or by 0.3 for an early metal's d and 0.7 for a metal's p."}, "notes": ["Our DFT code projects the states on free atoms' orbitals, made orthogonal by Löwdin's method, and our own script averages over energy, so counts and shares are approximate.", "A shell's centre is the mean energy of the middle 80% of its filled states, over all its element's atoms, and its marks are the means around their 10% and 90% points. Its count includes its share of the bonds, so a formally empty shell has one too.", "Energies are from the Fermi level, and states are counted down to −12 eV, or −17 for Al 3p and Si 3p. A shell may have gaps between its marks, so its centre is a mean and needn't be a level. Weight in a distant band can pull a mark far out, and the centre too.", "Densities of states are of both spins, and are converged to about 5%, except beside narrow peaks and in dips. Those at the Fermi level are averaged over about 0.1 eV, so beside a steep edge they take in its tail.", "The rest of the states lies in shells that aren't named, such as most elements' outer s, or in no orbital, as between the atoms. Most metals' empty p shells aren't projected on, so their neighbours' counts and shares take in part of that weight.", "The empty d shell of Ca is projected on for the shares, and not for the counts.", "The d shell of Ca is wide enough to take in part of the neighbours' states, so its weight at the Fermi level can be too high.", "These states are calculated without spin–orbit coupling, which would split Pt 5d."], "values": {"filled_shells": {"Pt 5d": {"electrons_per_atom": 9.1, "centre_eV": -3.88, "lower_mark_eV": -6.2, "upper_mark_eV": -1.8}, "Al 3p": {"electrons_per_atom": 2.2, "centre_eV": -4.79, "lower_mark_eV": -7.7, "upper_mark_eV": -1.3}, "Si 3p": {"electrons_per_atom": 3.0, "centre_eV": -4.08, "lower_mark_eV": -6.7, "upper_mark_eV": -0.8}}, "states_at_the_fermi_level_per_eV_per_atom": 0.22, "mean_states_per_eV_per_atom_in_ranges_from_the_fermi_level": {"−1.5 to 0 eV": 0.41, "−0.3 to 0 eV": 0.2, "0 to 0.3 eV": 0.28, "0 to 1.5 eV": 0.36}, "shares_at_the_fermi_level_percent": {"Si 3p": 34, "Pt 5d": 34, "Ca 3d": 10, "Al 3p": 5, "the rest": 17}, "states_at_the_fermi_level_per_eV_per_atom_of_its_element": {"Ca 3d": 0.15, "Pt 5d": 0.14, "Al 3p": 0.14, "Si 3p": 0.33}}, "structure": {"cell": {"a": 4.015, "c": 27.534}, "sites": [["Ca", "4e", 0, 0, 0.3371], ["Pt", "2a", 0, 0, 0], ["Pt", "4e", 0, 0, 0.2057], ["Pt", "4f", 0, 0.5, 0.0709], ["Pt", "4f", 0, 0.5, 0.5708], ["Al", "2b", 0, 0, 0.5], ["Si", "2c", 0, 0.5, 0.25], ["Si", "4e", 0, 0, 0.1193]], "relaxed_in": "r²SCAN", "starting_structure": "a calculated one, made by putting other elements into a structure from the Materials Project or the Crystallography Open Database and relaxing it with the learned potential PET-OMat"}, "ground_state": {"method": "r²SCAN", "program": "our DFT code", "energy_above_hull_meV_per_atom": 44, "magnetic_order": "none"}, "notes_on_the_results": {"notes": ["Within 1.5 eV of the Fermi level the density of states, per eV and atom and averaged over about 0.1 eV, is highest (0.62) at −1.45 eV. Within 1.5 eV of the Fermi level it is lowest (0.20) at −0.20 eV."]}, "run_times": {"this_property": ["Our DFT code, r²SCAN single point with density of states, 2 runs (13 atoms, 9×9×9 k-mesh, 17×17×17 k-mesh for the density of states): 91 to 99 s each on 16 vCPUs (AMD EPYC).", "Of these, the runs added for the analysis of the shells (methods run: r²SCAN) used 26 vCPU-minutes.", "Of these, the runs added for the analysis of the Fermi level (methods run: r²SCAN) used 24 vCPU-minutes.", "A calculation may also rest on runs that weren't added for it."]}}